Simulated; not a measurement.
{"formula": "BaFe2S4", "space_group": "I4/m", "property": "magnetic ground state among collinear orders", "method": {"name": "r²SCAN", "program": "dft", "known_error": "On insulators without a U in our tests, it told rightly whether a magnet has a net moment or is an antiferromagnet in 124 of 135, missed measured ordered moments by 0.4 μB on average, and gave an order to 9 of 22 that really have none."}, "notes": ["The moments are spins alone, and a site's is that within a sphere whose radius is about 0.4 of its atom's shortest bond.", "A real form can lie above another if it is made at high pressure or temperature. DFT can also misrank two forms, as r²SCAN puts rutile above anatase, and hcp Co above bcc."], "caution": "Some of these results are doubtful; see the notes after them.", "structure": {"cell": {"a": 7.751, "c": 5.351}, "sites": [["Ba", "2a", 0, 0, 0], ["Fe", "4d", 0, 0.5, 0.25], ["S", "8h", 0.1946, 0.3802, 0]], "relaxed_in": "r²SCAN", "starting_structure": "a calculated one from the Materials Project"}, "values": {"magnetic_order": "antiferromagnetic", "kind_of_order_is_decided_in_this_method": true, "net_moment_μB_per_formula_unit": 0.0, "site_moments_μB": {"Fe": [3.16, -3.16]}, "list_of_orders": [{"order": "the ground state's order (spins opposed in all of the Fe–Fe pairs at 2.68 Å and all at 5.48 Å)", "energy_meV_per_magnetic_atom": -603}, {"order": "spins opposed in all of the Fe–Fe pairs at 2.68 Å and none at 5.48 Å", "energy_meV_per_magnetic_atom": -589}, {"order": "spins opposed in half of the Fe–Fe pairs at 2.68 Å and half at 5.48 Å", "energy_meV_per_magnetic_atom": -177}, {"order": "parallel spins", "energy_meV_per_magnetic_atom": 0}]}, "ground_state": {"method": "r²SCAN", "program": "dft", "energy_above_hull_meV_per_atom": 9}, "notes_on_the_results": {"notes": ["By their coarse meshes of k-points, the list's energies can be several meV off.", "The crystal lies 9 meV per atom above another structure of this formula, one from the Materials Project in space group I422.", "Spins are opposed in all of the Fe–Fe pairs at 2.68 Å. The spins form alternating (101) layers, 2.2 Å apart.", "This is the lowest state found from 19 collinear starts. The list's distances and energies, per Fe, are from rougher runs with fewer k-points, on one structure close to the final one. With the two compared states relaxed and with the full k-points, this state lies 590 meV per Fe below parallel spins. The list leaves out further states, from +23 up. In the list, the states at −177 and 0 are metals.", "Parallel spins stay a metal, where this order has a gap. They may have missed a filling of the orbitals that would give them one too, so the difference between the two may not be a coupling of the spins.", "Without a U, the gap in r²SCAN of a compound with moments on an open d shell can be several times too narrow."]}}